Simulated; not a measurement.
{"series": "Ions by the loss of X from Al(thf)X3, in the gas", "what_changes": "the ligand X", "about": "These values are gathered from the members' own records, and the series may have further members that aren't given here. A pair of members is compared in the methods that have both. The methods disagree on it if two put it in opposite orders, each by more than any stated margin, and it's otherwise too close to tell if one is within that margin. Signs are counted likewise. A percentage is null where the mean size is within the margin. Agreement between methods doesn't show that they're right.", "quantities": [{"quantity": "the threshold at 0 K of dissociative attachment, with the electron on what is lost, in eV", "methods_and_checks": ["A threshold is the least energy that an electron has to bring for the parts at rest, with no barrier or resonance calculated, and a negative one means that the step gives out energy. Single points in PySCF, in a triple-zeta basis with diffuse functions (quadruple zeta for CCSD(T)), on ωB97X-D3(BJ) structures, with a shared spin–orbit shift and, unless the value is vertical, zero-point energy. A member may never have been made. Each ion has the lowest form that any start reached. Other isomers weren't searched for, and may lie lower. Thresholds of attachment aren't checked against measurements."], "members": [{"member": "e⁻ + AlH3(thf) → AlH2(thf) + H⁻ (X = H)", "ωB97M-V": 3.04, "PBE0-D3(BJ)": 2.9, "r²SCAN-D4": 2.84, "B2GP-PLYP-D3(BJ)": 3.13, "CCSD(T)": 3.0}, {"member": "e⁻ + AlMe3(thf) → AlMe2(thf) + CH3⁻ (X = Me)", "ωB97M-V": 3.77, "PBE0-D3(BJ)": 3.59, "r²SCAN-D4": 3.51, "B2GP-PLYP-D3(BJ)": 3.67, "CCSD(T)": 3.62}, {"member": "e⁻ + AlF3(thf) → AlF2(thf) + F⁻ (X = F)", "ωB97M-V": 3.91, "PBE0-D3(BJ)": 3.69, "r²SCAN-D4": 3.75, "B2GP-PLYP-D3(BJ)": 3.81, "CCSD(T)": 3.88}, {"member": "e⁻ + AlCl3(thf) → AlCl2(thf) + Cl⁻ (X = Cl)", "ωB97M-V": 1.91, "PBE0-D3(BJ)": 1.72, "r²SCAN-D4": 1.71, "B2GP-PLYP-D3(BJ)": 1.85, "CCSD(T)": 1.87}, {"member": "e⁻ + AlBr3(thf) → AlBr2(thf) + Br⁻ (X = Br)", "ωB97M-V": 1.39, "PBE0-D3(BJ)": 1.22, "r²SCAN-D4": 1.18, "B2GP-PLYP-D3(BJ)": 1.35, "CCSD(T)": 1.32}], "agreement": {"margin": 0.05, "all methods": {"on_each_member's_sign": {"agree": 5, "disagree": 0}, "on_each_pair's_order": {"agree": 10, "disagree": 0}}, "PBE0-D3(BJ) against ωB97M-V": {"on_each_member's_sign": {"agree": 5, "disagree": 0}, "on_each_pair's_order": {"agree": 10, "disagree": 0}, "mean_difference": -0.18, "mean_absolute_difference_as_percent_of_the_mean_size": 6.4, "mean_absolute_difference_in_changes_between_members_as_percent_of_their_mean_size": 2.6}, "r²SCAN-D4 against ωB97M-V": {"on_each_member's_sign": {"agree": 5, "disagree": 0}, "on_each_pair's_order": {"agree": 10, "disagree": 0}, "mean_difference": -0.206, "mean_absolute_difference_as_percent_of_the_mean_size": 7.3, "mean_absolute_difference_in_changes_between_members_as_percent_of_their_mean_size": 3.0}, "B2GP-PLYP-D3(BJ) against ωB97M-V": {"on_each_member's_sign": {"agree": 5, "disagree": 0}, "on_each_pair's_order": {"agree": 10, "disagree": 0}, "mean_difference": -0.042, "mean_absolute_difference_as_percent_of_the_mean_size": 2.8, "mean_absolute_difference_in_changes_between_members_as_percent_of_their_mean_size": 6.4}, "CCSD(T) against ωB97M-V": {"on_each_member's_sign": {"agree": 5, "disagree": 0}, "on_each_pair's_order": {"agree": 10, "disagree": 0}, "mean_difference": -0.066, "mean_absolute_difference_as_percent_of_the_mean_size": 2.4, "mean_absolute_difference_in_changes_between_members_as_percent_of_their_mean_size": 3.9}}}, {"quantity": "the threshold at 0 K of dissociative ionisation, in eV", "methods_and_checks": ["A threshold is the least energy that an electron has to bring for the parts at rest, with no barrier or resonance calculated, and a negative one means that the step gives out energy. Single points in PySCF, in a triple-zeta basis with diffuse functions (quadruple zeta for CCSD(T)), on ωB97X-D3(BJ) structures, with a shared spin–orbit shift and, unless the value is vertical, zero-point energy. A member may never have been made. Each ion has the lowest form that any start reached. Other isomers weren't searched for, and may lie lower. The check that follows covers only the members that are marked as within it. On 16 measured thresholds of dissociative ionisation (of halomethanes, three hydrides and three carbonyls), ωB97M-V is off by a mean of 0.25 eV (2.1%), which passes the limit of 3% that was set beforehand, as do its trends."], "members": [{"member": "e⁻ + AlH3(thf) → AlH2(thf)⁺ + H + 2 e⁻ (X = H)", "ωB97M-V": 8.66, "PBE0-D3(BJ)": 8.61, "r²SCAN-D4": 8.68, "B2GP-PLYP-D3(BJ)": 8.55, "CCSD(T)": 8.71}, {"member": "e⁻ + AlMe3(thf) → AlMe2(thf)⁺ + CH3 + 2 e⁻ (X = Me)", "ωB97M-V": 8.13, "PBE0-D3(BJ)": 8.06, "r²SCAN-D4": 7.96, "B2GP-PLYP-D3(BJ)": 8.02, "CCSD(T)": 8.17}, {"member": "e⁻ + AlF3(thf) → AlF2(thf)⁺ + F + 2 e⁻ (X = F)", "ωB97M-V": 12.84, "PBE0-D3(BJ)": 12.74, "r²SCAN-D4": 12.88, "B2GP-PLYP-D3(BJ)": 12.83, "CCSD(T)": 12.94}, {"member": "e⁻ + AlCl3(thf) → AlCl2(thf)⁺ + Cl + 2 e⁻ (X = Cl)", "ωB97M-V": 10.99, "PBE0-D3(BJ)": 10.96, "r²SCAN-D4": 11.01, "B2GP-PLYP-D3(BJ)": 10.92, "CCSD(T)": 11.0}, {"member": "e⁻ + AlBr3(thf) → AlBr2(thf)⁺ + Br + 2 e⁻ (X = Br)", "ωB97M-V": 10.12, "PBE0-D3(BJ)": 10.19, "r²SCAN-D4": 10.21, "B2GP-PLYP-D3(BJ)": 10.13, "CCSD(T)": 10.17}], "agreement": {"margin": 0.05, "all methods": {"on_each_member's_sign": {"agree": 5, "disagree": 0}, "on_each_pair's_order": {"agree": 10, "disagree": 0}}, "PBE0-D3(BJ) against ωB97M-V": {"on_each_member's_sign": {"agree": 5, "disagree": 0}, "on_each_pair's_order": {"agree": 10, "disagree": 0}, "mean_difference": -0.036, "mean_absolute_difference_as_percent_of_the_mean_size": 0.6, "mean_absolute_difference_in_changes_between_members_as_percent_of_their_mean_size": 3.2}, "r²SCAN-D4 against ωB97M-V": {"on_each_member's_sign": {"agree": 5, "disagree": 0}, "on_each_pair's_order": {"agree": 10, "disagree": 0}, "mean_difference": 0.0, "mean_absolute_difference_as_percent_of_the_mean_size": 0.7, "mean_absolute_difference_in_changes_between_members_as_percent_of_their_mean_size": 4.6}, "B2GP-PLYP-D3(BJ) against ωB97M-V": {"on_each_member's_sign": {"agree": 5, "disagree": 0}, "on_each_pair's_order": {"agree": 10, "disagree": 0}, "mean_difference": -0.058, "mean_absolute_difference_as_percent_of_the_mean_size": 0.6, "mean_absolute_difference_in_changes_between_members_as_percent_of_their_mean_size": 2.9}, "CCSD(T) against ωB97M-V": {"on_each_member's_sign": {"agree": 5, "disagree": 0}, "on_each_pair's_order": {"agree": 10, "disagree": 0}, "mean_difference": 0.05, "mean_absolute_difference_as_percent_of_the_mean_size": 0.5, "mean_absolute_difference_in_changes_between_members_as_percent_of_their_mean_size": 1.6}}}, {"quantity": "the threshold at 0 K of dissociative attachment, with the electron on what remains, in eV", "methods_and_checks": ["A threshold is the least energy that an electron has to bring for the parts at rest, with no barrier or resonance calculated, and a negative one means that the step gives out energy. Single points in PySCF, in a triple-zeta basis with diffuse functions (quadruple zeta for CCSD(T)), on ωB97X-D3(BJ) structures, with a shared spin–orbit shift and, unless the value is vertical, zero-point energy. A member may never have been made. Each ion has the lowest form that any start reached. Other isomers weren't searched for, and may lie lower. Thresholds of attachment aren't checked against measurements."], "members": [{"note": "AlH2(thf)⁻ has 1 stretched or broken Al–O bond (4.95 Å). Without the long bond, its pieces are AlH2 (Hirshfeld charge -0.88) and C4H8O (Hirshfeld charge -0.12). So this value isn't comparable with an intact ion's.", "ωB97M-V": 3.29, "PBE0-D3(BJ)": 3.14, "r²SCAN-D4": 3.29, "B2GP-PLYP-D3(BJ)": 3.39, "CCSD(T)": 3.29}, {"note": "AlMe2(thf)⁻ has 1 stretched or broken Al–O bond (5.07 Å). Without the long bond, its pieces are C2H6Al (Hirshfeld charge -0.86) and C4H8O (Hirshfeld charge -0.14). So this value isn't comparable with an intact ion's.", "ωB97M-V": 3.42, "PBE0-D3(BJ)": 3.26, "r²SCAN-D4": 3.25, "B2GP-PLYP-D3(BJ)": 3.4, "CCSD(T)": 3.3}, {"note": "AlF2(thf)⁻ has 1 stretched or broken Al–O bond (5.38 Å). Without the long bond, its pieces are AlF2 (Hirshfeld charge -0.88) and C4H8O (Hirshfeld charge -0.11). So this value isn't comparable with an intact ion's.", "ωB97M-V": 5.88, "PBE0-D3(BJ)": 5.76, "r²SCAN-D4": 6.04, "B2GP-PLYP-D3(BJ)": 6.06, "CCSD(T)": 6.01}, {"note": "AlCl2(thf)⁻ has 1 stretched or broken Al–O bond (6.26 Å). Without the long bond, its pieces are AlCl2 (Hirshfeld charge -0.86) and C4H8O (Hirshfeld charge -0.13). So this value isn't comparable with an intact ion's.", "ωB97M-V": 3.86, "PBE0-D3(BJ)": 3.83, "r²SCAN-D4": 4.05, "B2GP-PLYP-D3(BJ)": 3.97, "CCSD(T)": 3.91}, {"ωB97M-V": 2.91, "PBE0-D3(BJ)": 3.01, "r²SCAN-D4": 3.21, "B2GP-PLYP-D3(BJ)": 3.12, "CCSD(T)": 3.06}]}]}